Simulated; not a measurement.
{"formula": "MnInTaO6", "space_group": "P4_2nm", "property": "altermagnetism and spin splitting", "method": {"name": "r²SCAN+U (U = 1.7 eV on Mn)", "program": "dft", "known_error": "Its classing of a given order agreed with a second analysis for all 137 antiferromagnets in our tests, so it is as sure as the calculated order and structure."}, "notes": ["The values leave out spin–orbit coupling.", "The remaining notes are on the crystal's structure and ground state.", "In our tests on oxides, the gap in r²SCAN with a U missed measured ones by 0.5 eV on average, and was about as often too wide as too narrow.", "r²SCAN+U can choose the wrong magnetic order, or give one to a crystal that really has none."], "structure": {"cell": {"a": 4.682, "c": 9.207}, "sites": [["Mn", "2a", 0, 0, 0], ["In", "2a", 0, 0, 0.3323], ["Ta", "2a", 0, 0, 0.6637], ["O", "4c", 0.1802, 0.1802, 0.8382], ["O", "4c", 0.1996, 0.1996, 0.1505], ["O", "4c", 0.2125, 0.2125, 0.5139]], "relaxed_in": "r²SCAN+U (U = 1.7 eV on Mn)", "starting_structure": "a calculated one from the Alexandria database"}, "values": {"is_altermagnet": false, "largest_spin_moment_within_a_sphere_μB": 2.63, "best_other_order_less_best_altermagnet_meV_per_magnetic_atom": -9.1}, "ground_state": {"method": "r²SCAN+U", "program": "dft", "energy_above_hull_meV_per_atom": 62, "magnetic_order": "antiferromagnetic"}, "notes_on_the_results": {"notes": ["In the calculated order, spins are opposed in all of the Mn–Mn pairs at 4.68 Å and in half at 5.67 Å. The real crystal's pattern can be another.", "It isn't an altermagnet, since a translation takes one spin's atoms to the other's, which makes the two spins' bands the same at every k-point. Of the orders that were searched, the best altermagnet lies 9.1 meV per Mn higher. That compares the best order of each sort on the structure and k-points of the search's rougher runs, and so leaves out what each gains by relaxing."]}}